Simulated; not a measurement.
{"formula": "TiTa6W2", "space_group": "C2/m", "property": "plasma frequency and Fermi velocity", "method": {"name": "r²SCAN", "program": "The DFT code and BoltzTraP2 26.3.1", "known_error": "In our tests on 28 metals, its plasma frequencies missed the measured ones by 13% in the median and were mostly too high, most of all in the magnets Fe and FeSn, at 1.7 and 2.6 times the measured."}, "notes": ["BoltzTraP2 interpolated the bands from 7921 irreducible k-points. The sums over the Fermi surface are at 300 K, without spin–orbit coupling. The plasma frequency is Drude's, unscreened. All electrons are taken to have one mean free path λ, which isn't calculated. Correlations that make electrons heavier are left out."], "structure": {"cell": {"a": 10.305, "b": 3.253, "c": 9.86, "beta": 108.57}, "sites": [["Ti", "2a", 0, 0, 0], ["Ta", "4i", 0.0069, 0, 0.3291], ["Ta", "4i", 0.3252, 0, 0.1142], ["Ta", "4i", 0.3311, 0, 0.437], ["W", "4i", 0.3332, 0, 0.7782]], "relaxed_in": "r²SCAN", "starting_structure": "a calculated one from the Alexandria database"}, "values": {"plasma_frequency_eV": 5.46, "rms_fermi_velocity_1e5_m_per_s": 4.49, "resistivity_times_mean_free_path_1e-16_ohm_m2": 7.74, "lowest_plasma_frequency_eV": 4.11, "highest_plasma_frequency_eV": 7.06, "resistivity_times_mean_free_path_along_best_axis_1e-16_ohm_m2": 4.68, "resistivity_times_mean_free_path_along_worst_axis_1e-16_ohm_m2": 13.5}, "ground_state": {"method": "r²SCAN", "program": "dft", "energy_above_hull_meV_per_atom": 30, "magnetic_order": "none"}, "notes_on_the_results": {"notes": ["The plasma frequency is 7.06 eV along b, 4.78 at 9° from c and 4.11 at 9° from the normal to the bc plane, with a root mean square of 5.46. On their own k-mesh, these sums have 0.99 states per eV and atom at the Fermi level.", "The resistivity times λ is 4.68 × 10⁻¹⁶ Ω m² along b, 10.1 at 9° from c and 13.5 at 9° from the normal to the bc plane, with a harmonic mean of 7.74."]}, "run_times": {"this_property": ["r²SCAN single point with band energies, 15 runs (9 atoms, 288 k-points): from 10 s (bands at 132 k-points) to 32 s (bands at 1,384 k-points) on 16 vCPUs (AMD EPYC), summing to 5.7 min.", "BoltzTraP2, band interpolation and Boltzmann transport, 4 runs (9 atoms, 12 bands): from 7 s (132 irreducible k-points) to 48 s (2,769 irreducible k-points) on 4 vCPUs (AMD EPYC), summing to 72 s.", "BoltzTraP2, band interpolation and Boltzmann transport (9 atoms, 12 bands, 7,921 irreducible k-points): 2.8 min on 32 vCPUs (AMD EPYC).", "Together these used 3.1 vCPU-hours."]}}